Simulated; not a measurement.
{"formula": "C7H7N3O6", "space_group": "P-1", "property": "spin–orbit splittings at the band edges", "method": {"name": "r²SCAN with spin–orbit coupling", "program": "dft", "known_error": "In our tests on 11 semiconductors with no atom heavier than tellurium, r²SCAN's split-off energies were typically 5% under the measured ones (in Carrier and Wei, arXiv:cond-mat/0403409), while its gaps are usually too narrow, and its spin splittings have had only one test against measurement (Sakano et al., arXiv:1205.3005)."}, "notes": ["The bands, and so the gap, were made self-consistent with spin–orbit coupling, with no atom moved.", "The crystal has an inversion, which with time reversal keeps every level twofold, so no band's spins are split.", "Coordinates of k are in the reciprocal axes of the conventional cell.", "The remaining notes are on the crystal's structure and ground state.", "The gap in r²SCAN+rVV10 is typically 20 to 30% too narrow, by our tests."], "structure": {"cell": {"a": 5.544, "b": 8.793, "c": 9.275, "alpha": 87.57, "beta": 100.06, "gamma": 104.93}, "sites": [["C", "2i", 0.0492, 0.326, 0.3071], ["C", "2i", 0.0145, 0.747, 0.9861], ["C", "2i", 0.1195, 0.6181, 0.7936], ["C", "2i", 0.1615, 0.1977, 0.1187], ["C", "2i", 0.1555, 0.6569, 0.9427], ["C", "2i", 0.3553, 0.1151, 0.6584], ["C", "2i", 0.4012, 0.8555, 0.4098], ["H", "2i", 0.0005, 0.1365, 0.6192], ["H", "2i", 0.082, 0.3515, 0.4226], ["H", "2i", 0.0391, 0.7816, 0.0995], ["H", "2i", 0.3155, 0.199, 0.3425], ["H", "2i", 0.2943, 0.6158, 0.0204], ["H", "2i", 0.2941, 0.092, 0.9725], ["H", "2i", 0.4091, 0.0541, 0.1546], ["O", "2i", 0.1694, 0.148, 0.5706], ["O", "2i", 0.2077, 0.8703, 0.3207], ["O", "2i", 0.2339, 0.4957, 0.6124], ["O", "2i", 0.3498, 0.0632, 0.7836], ["O", "2i", 0.4135, 0.8244, 0.5422], ["O", "2i", 0.4115, 0.4723, 0.8371], ["N", "2i", 0.1833, 0.2356, 0.2626], ["N", "2i", 0.3038, 0.1119, 0.0811], ["N", "2i", 0.2632, 0.5222, 0.7436]], "relaxed_in": "r²SCAN+rVV10", "starting_structure": "a measured one from the Crystallography Open Database"}, "values": {"r²SCAN_gap_without_the_coupling_eV": 2.47, "r²SCAN_gap_with_the_coupling_eV": 2.47, "valence_top_at": "near k = (−0.5, 0.33, 0.25)", "conduction_bottom_at": "zone-boundary point k = (−0.5, 0.5, 0.5)", "valence_spin_splitting_meV": 0, "valence_spin_splitting_coefficient_α_eV_Å": 0, "conduction_spin_splitting_meV": 0, "conduction_spin_splitting_coefficient_α_eV_Å": 0}, "ground_state": {"method": "r²SCAN+rVV10", "program": "dft", "energy_above_hull_meV_per_atom": 292, "magnetic_order": "none"}, "notes_on_the_results": {"notes": ["Without the coupling, neither edge is a threefold level that lies clear of the other bands, so no split-off energy is given.", "The remaining notes are on the crystal's structure and ground state.", "Its volume ends 6% smaller than in the measured structure from which it began. The calculation leaves out thermal and zero-point expansion."]}, "run_times": {"this_property": ["r²SCAN single point, 2 runs (46 atoms): 4 s (24 k-points) and 12 s (108 k-points) on 16 vCPUs (AMD EPYC).", "r²SCAN single point with band energies, 3 runs (46 atoms, 24 k-points): from 10 s (bands at 52 k-points) to 16 s (bands at 108 k-points) on 16 vCPUs, summing to 38 s.", "r²SCAN+SOC single point with band energies (46 atoms, 24 k-points, with a search for the band edges over many further k-points): 20 s on 16 vCPUs (AMD EPYC).", "Together these used 20 vCPU-minutes."]}}